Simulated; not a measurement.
{"material": "monolayer arsenene on Pd(110)", "family": "contacts to monolayer semiconductors", "design": {"channel": "arsenene", "contact": "Pd", "face": "(110)"}, "system": "monolayer arsenene on Pd(110)", "channel": "arsenene", "contact": "Pd", "contact_structure": "fcc", "contact_face": "(110)", "method": "One unstrained sheet on a slab of the contact, relaxed in r²SCAN+rVV10 by our DFT code, with 0.1 eV of Gaussian smearing, from a structure that the learned potential PET-MAD had chosen and relaxed. The Fermi level and the electrostatic potential are from r²SCAN+rVV10 single points in our DFT code. The work of separation is from r²SCAN+rVV10 single points on the whole and its two parts, in our DFT code. The free sheet's HSE06 band edges, from our DFT code, with corrections for spin–orbit coupling and the k-mesh from r²SCAN+rVV10 in VASP 6.6.1 (our patched build), are placed by the electrostatic potential at the sheet's innermost atoms. The values are the cells' weighted mean. The sheet can shift the work function even of this contact's underside, so that is taken from a single point on each bare slab, with the contact's atoms left in place, in r²SCAN+rVV10 in our DFT code. The change in the vacuum level is counted from that bare underside too, so it includes any change that the sheet makes by moving the contact's top atoms.", "check_against_measurements": {"summary": "Against published spectra of 18 monolayers on clean conductors (such as those of Bruix et al.), hole barriers were 0.20 eV off (root mean square, and 0.64 at worst), and the change from one channel to another 0.13 eV off, while three monolayer transistors' electron barriers (Xing et al. and Liu et al.) were 0.16 to 0.63 eV under the calculated ones. The change from one contact to another is much less sure: in those spectra it was 0.23 eV off, no better than predicting no change (0.20), and in devices, mostly of thicker flakes that were calculated as one sheet, it was 0.34 eV off against 0.42, a gain that rests on one laboratory's series, with only 5 of 14 large calculated changes measured at half their size or more. One more measured contact gave no result, as its relaxation didn't settle. A later comparison, with one spectrum each of MoSSe, WSSe, PtTe₂, phosphorene, arsenene and PbI₂ (such as that of Sakano et al.), was worse: their hole barriers were 0.38 eV off (0.73 for phosphorene), and a change of channel 0.41 eV, against 0.73 for predicting none. Beyond those, only the dichalcogenides of Mo and W, PtSe₂, InSe and GaSe were compared. The other properties, the metallic compounds and most of the other contacts weren't.", "properties": {"electron barrier": {"bar": "missed, with an error of 0.23 eV in a change of contact in spectra, against 0.20 for predicting no change, though it met the bar in devices and, over all the spectra, for a change of channel", "least_change_taken_as_resolved": "0.45 eV"}, "hole barrier": {"bar": "missed, with an error of 0.23 eV in a change of contact in spectra, against 0.20 for predicting no change, though it met the bar in devices and, over all the spectra, for a change of channel", "least_change_taken_as_resolved": "0.45 eV"}}, "failed": {"a barrier's change between two contacts, against spectra": "an error in a change of 0.23 eV, against a bar of 0.40 and 0.20 for predicting no change, though it beat that against devices"}}, "limits": "This is an ideal, clean and static contact to an undoped sheet, unlike a metal that is evaporated straight onto one. The free sheet's edges are moved rigidly, which leaves out the contact's screening of the gap and the mixing of their states. Barriers read from transistors can be far lower. Only pure Fe, Co and Ni have spin, and no charge density wave is looked for, though a contact's free top layer can relax into one. A thin slab's work function and the change in its vacuum level swing with its thickness, and the sheet can settle differently on each slab. Here the two slabs' changes are 0.18 eV apart (3.8% of the work function).", "caution": "Some of these results are doubtful; see the notes after them.", "definitions": "The electron barrier is the sheet's conduction edge less the Fermi level, and the hole barrier the Fermi level less its valence edge. The spacing is between the two facing planes of atoms. The work of separation parts the two without letting either relax.", "free_sheet": {"structure": "buckled honeycomb", "lattice_A": [3.559, 3.559], "ionisation_energy_eV": 5.683, "electron_affinity_eV": 3.578}, "values": {"electron_barrier_eV": 0.947, "hole_barrier_eV": 1.157, "work_function_of_slab_underside_eV": 4.856, "vacuum_level_change_on_adding_sheet_eV": -0.354, "rigid_work_of_separation_J_per_m2": 3.635, "spacing_between_outer_planes_A": 1.658}, "cells": [{"contact_thickness": "6 planes", "contact_strains": [0.0408, -0.0144], "area_A2": 87.78, "weight": 0.5, "values": {"electron_barrier_eV": 0.963, "hole_barrier_eV": 1.142, "work_function_of_slab_underside_eV": 4.786, "vacuum_level_change_on_adding_sheet_eV": -0.262, "rigid_work_of_separation_J_per_m2": 3.694, "spacing_between_outer_planes_A": 1.67}, "largest_force_eV_per_A": 0.028, "structure_from_learned_potential": {"cell_A": [[-1.78, 9.248, 0.0], [-8.899, -3.083, 0.0], [0.0, 0.0, 24.445]], "symbols": ["As", "As", "As", "As", "As", "As", "As", "As", "As", "As", "As", "As", "As", "As", "As", "As", "Pd", "Pd", "Pd", "Pd", "Pd", "Pd", "Pd", "Pd", "Pd", "Pd", "Pd", "Pd", "Pd", "Pd", "Pd", "Pd", "Pd", "Pd", "Pd", "Pd", "Pd", "Pd", "Pd", "Pd", "Pd", "Pd", "Pd", "Pd", "Pd", "Pd", "Pd", "Pd", "Pd", "Pd", "Pd", "Pd", "Pd", "Pd", "Pd", "Pd", "Pd", "Pd", "Pd", "Pd", "Pd", "Pd", "Pd", "Pd"], "positions_A": [[-10.44, 6.458, 16.21], [-8.54, 7.379, 17.445], [-11.878, 9.264, 14.89], [-10.41, 10.87, 16.131], [-6.657, 6.746, 15.909], [-4.898, 7.762, 17.355], [-8.567, 9.24, 15.837], [-6.956, 10.637, 17.076], [-10.974, 13.475, 14.678], [-7.917, 13.68, 16.581], [-3.15, 6.643, 16.045], [-1.267, 7.412, 17.374], [-4.991, 9.755, 15.95], [-3.274, 11.077, 17.093], [-7.209, 11.935, 14.728], [-5.451, 13.589, 16.563], [-4.518, -1.523, 13.767], [-8.028, -0.469, 13.774], [0.11, -0.018, 13.827], [-3.746, 1.087, 13.71], [-7.705, 2.283, 13.909], [-3.314, 3.914, 14.097], [-6.946, 5.009, 14.031], [-2.474, 6.544, 13.772], [-4.719, 5.794, 12.471], [-6.632, -2.349, 12.367], [-9.098, 4.205, 12.309], [-2.208, -0.786, 12.43], [-5.997, 0.413, 12.366], [-1.501, 1.922, 12.516], [-5.374, 3.133, 12.38], [-0.958, 4.587, 12.475], [-3.114, 3.853, 11.057], [-6.896, 5.009, 11.057], [-7.564, 2.312, 11.057], [-2.447, 6.55, 11.057], [-4.449, -1.541, 11.057], [0.0, 0.0, 11.057], [-3.782, 1.156, 11.057], [-8.231, -0.385, 11.057], [-1.557, 1.927, 9.67], [-5.339, 3.082, 9.67], [-6.006, 0.385, 9.67], [-0.89, 4.624, 9.67], [-4.672, 5.78, 9.67], [-9.121, 4.238, 9.67], [-2.225, -0.771, 9.67], [-6.674, -2.312, 9.67], [0.0, 0.0, 8.252], [-3.782, 1.156, 8.252], [-4.449, -1.541, 8.252], [-8.231, -0.385, 8.252], [-3.114, 3.853, 8.252], [-7.564, 2.312, 8.252], [-2.447, 6.55, 8.252], [-6.896, 5.009, 8.252], [-9.121, 4.238, 7.0], [-2.225, -0.771, 7.0], [-4.672, 5.78, 7.0], [-6.674, -2.312, 7.0], [-1.557, 1.927, 7.0], [-6.006, 0.385, 7.0], [-0.89, 4.624, 7.0], [-5.339, 3.082, 7.0]]}, "structure_after_dft": {"cell_A": [[-1.78, 9.248, 0.0], [-8.899, -3.083, 0.0], [0.0, 0.0, 24.445]], "symbols": ["As", "As", "As", "As", "As", "As", "As", "As", "As", "As", "As", "As", "As", "As", "As", "As", "Pd", "Pd", "Pd", "Pd", "Pd", "Pd", "Pd", "Pd", "Pd", "Pd", "Pd", "Pd", "Pd", "Pd", "Pd", "Pd", "Pd", "Pd", "Pd", "Pd", "Pd", "Pd", "Pd", "Pd", "Pd", "Pd", "Pd", "Pd", "Pd", "Pd", "Pd", "Pd", "Pd", "Pd", "Pd", "Pd", "Pd", "Pd", "Pd", "Pd", "Pd", "Pd", "Pd", "Pd", "Pd", "Pd", "Pd", "Pd"], "positions_A": [[-10.448, 6.506, 16.235], [-8.574, 7.454, 17.509], [-11.956, 9.208, 14.782], [-10.544, 10.892, 16.021], [-6.657, 6.873, 16.001], [-4.918, 7.841, 17.472], [-8.645, 9.318, 15.909], [-7.044, 10.827, 17.071], [-10.978, 13.504, 14.678], [-8.054, 13.808, 16.571], [-3.248, 6.709, 16.027], [-1.199, 7.321, 17.225], [-5.037, 9.822, 16.075], [-3.259, 11.15, 17.103], [-7.148, 11.747, 14.593], [-5.596, 13.649, 16.531], [-4.483, -1.627, 13.769], [-8.018, -0.472, 13.786], [0.088, 0.001, 13.839], [-3.694, 0.972, 13.737], [-7.723, 2.275, 13.868], [-3.389, 3.969, 14.095], [-6.859, 4.907, 14.092], [-2.51, 6.585, 13.755], [-4.714, 5.79, 12.429], [-6.634, -2.352, 12.377], [-9.105, 4.215, 12.309], [-2.204, -0.8, 12.391], [-5.978, 0.396, 12.38], [-1.508, 1.904, 12.475], [-5.36, 3.128, 12.324], [-0.991, 4.582, 12.504], [-3.114, 3.853, 11.038], [-6.896, 5.009, 11.038], [-7.564, 2.312, 11.038], [-2.447, 6.55, 11.038], [-4.449, -1.541, 11.038], [0.0, 0.0, 11.038], [-3.782, 1.156, 11.038], [-8.231, -0.385, 11.038], [-1.557, 1.927, 9.679], [-5.339, 3.082, 9.679], [-6.006, 0.385, 9.679], [-0.89, 4.624, 9.679], [-4.672, 5.78, 9.679], [-9.121, 4.238, 9.679], [-2.225, -0.771, 9.679], [-6.674, -2.312, 9.679], [0.0, 0.0, 8.261], [-3.782, 1.156, 8.261], [-4.449, -1.541, 8.261], [-8.231, -0.385, 8.261], [-3.114, 3.853, 8.261], [-7.564, 2.312, 8.261], [-2.447, 6.55, 8.261], [-6.896, 5.009, 8.261], [-9.121, 4.238, 7.028], [-2.225, -0.771, 7.028], [-4.672, 5.78, 7.028], [-6.674, -2.312, 7.028], [-1.557, 1.927, 7.028], [-6.006, 0.385, 7.028], [-0.89, 4.624, 7.028], [-5.339, 3.082, 7.028]]}}, {"contact_thickness": "7 planes", "contact_strains": [0.0408, -0.0144], "area_A2": 87.78, "weight": 0.5, "values": {"electron_barrier_eV": 0.932, "hole_barrier_eV": 1.173, "work_function_of_slab_underside_eV": 4.925, "vacuum_level_change_on_adding_sheet_eV": -0.446, "rigid_work_of_separation_J_per_m2": 3.576, "spacing_between_outer_planes_A": 1.647}, "largest_force_eV_per_A": 0.023, "structure_from_learned_potential": {"cell_A": [[-1.78, 9.248, 0.0], [-8.899, -3.083, 0.0], [0.0, 0.0, 25.814]], "symbols": ["As", "As", "As", "As", "As", "As", "As", "As", "As", "As", "As", "As", "As", "As", "As", "As", "Pd", "Pd", "Pd", "Pd", "Pd", "Pd", "Pd", "Pd", "Pd", "Pd", "Pd", "Pd", "Pd", "Pd", "Pd", "Pd", "Pd", "Pd", "Pd", "Pd", "Pd", "Pd", "Pd", "Pd", "Pd", "Pd", "Pd", "Pd", "Pd", "Pd", "Pd", "Pd", "Pd", "Pd", "Pd", "Pd", "Pd", "Pd", "Pd", "Pd", "Pd", "Pd", "Pd", "Pd", "Pd", "Pd", "Pd", "Pd", "Pd", "Pd", "Pd", "Pd", "Pd", "Pd", "Pd", "Pd"], "positions_A": [[-13.892, 6.668, 17.313], [-12.176, 7.996, 18.452], [-16.112, 8.864, 16.103], [-14.346, 10.51, 17.945], [-10.441, 6.455, 17.583], [-8.54, 7.377, 18.814], [-11.886, 9.258, 16.242], [-10.414, 10.861, 17.484], [-13.83, 12.811, 17.418], [-11.965, 13.586, 18.764], [-6.661, 6.735, 17.278], [-4.905, 7.76, 18.722], [-8.561, 9.237, 17.202], [-6.954, 10.63, 18.447], [-10.97, 13.474, 16.046], [-7.914, 13.673, 17.964], [-4.515, -1.511, 15.141], [-8.027, -0.47, 15.14], [0.112, -0.021, 15.198], [-3.754, 1.102, 15.074], [-7.699, 2.284, 15.27], [-3.321, 3.924, 15.472], [-6.945, 5.015, 15.4], [-2.468, 6.544, 15.143], [-4.72, 5.8, 13.847], [-6.629, -2.349, 13.743], [-9.097, 4.204, 13.68], [-2.207, -0.784, 13.81], [-5.997, 0.415, 13.739], [-1.499, 1.917, 13.892], [-5.376, 3.138, 13.752], [-0.961, 4.584, 13.85], [-3.114, 3.853, 12.412], [-6.896, 5.009, 12.412], [-7.564, 2.312, 12.412], [-2.447, 6.55, 12.412], [-4.449, -1.541, 12.412], [0.0, 0.0, 12.412], [-3.782, 1.156, 12.412], [-8.231, -0.385, 12.412], [-1.557, 1.927, 11.039], [-5.339, 3.082, 11.039], [-6.006, 0.385, 11.039], [-0.89, 4.624, 11.039], [-4.672, 5.78, 11.039], [-9.121, 4.238, 11.039], [-2.225, -0.771, 11.039], [-6.674, -2.312, 11.039], [0.0, 0.0, 9.671], [-3.782, 1.156, 9.671], [-4.449, -1.541, 9.671], [-8.231, -0.385, 9.671], [-3.114, 3.853, 9.671], [-7.564, 2.312, 9.671], [-2.447, 6.55, 9.671], [-6.896, 5.009, 9.671], [-9.121, 4.238, 8.25], [-2.225, -0.771, 8.25], [-4.672, 5.78, 8.25], [-6.674, -2.312, 8.25], [-1.557, 1.927, 8.25], [-6.006, 0.385, 8.25], [-0.89, 4.624, 8.25], [-5.339, 3.082, 8.25], [-7.564, 2.312, 7.0], [-2.447, 6.55, 7.0], [-3.114, 3.853, 7.0], [-6.896, 5.009, 7.0], [0.0, 0.0, 7.0], [-4.449, -1.541, 7.0], [-8.231, -0.385, 7.0], [-3.782, 1.156, 7.0]]}, "structure_after_dft": {"cell_A": [[-1.78, 9.248, 0.0], [-8.899, -3.083, 0.0], [0.0, 0.0, 25.814]], "symbols": ["As", "As", "As", "As", "As", "As", "As", "As", "As", "As", "As", "As", "As", "As", "As", "As", "Pd", "Pd", "Pd", "Pd", "Pd", "Pd", "Pd", "Pd", "Pd", "Pd", "Pd", "Pd", "Pd", "Pd", "Pd", "Pd", "Pd", "Pd", "Pd", "Pd", "Pd", "Pd", "Pd", "Pd", "Pd", "Pd", "Pd", "Pd", "Pd", "Pd", "Pd", "Pd", "Pd", "Pd", "Pd", "Pd", "Pd", "Pd", "Pd", "Pd", "Pd", "Pd", "Pd", "Pd", "Pd", "Pd", "Pd", "Pd", "Pd", "Pd", "Pd", "Pd", "Pd", "Pd", "Pd", "Pd"], "positions_A": [[-13.936, 6.665, 17.379], [-12.17, 8.002, 18.427], [-16.087, 8.811, 16.04], [-14.418, 10.529, 17.976], [-10.428, 6.472, 17.583], [-8.541, 7.407, 18.839], [-11.97, 9.159, 16.123], [-10.506, 10.802, 17.369], [-13.916, 12.823, 17.396], [-11.847, 13.445, 18.544], [-6.643, 6.774, 17.335], [-4.921, 7.786, 18.811], [-8.58, 9.259, 17.222], [-7.01, 10.742, 18.428], [-10.97, 13.469, 16.025], [-7.983, 13.723, 18.01], [-4.465, -1.576, 15.154], [-8.018, -0.487, 15.143], [0.096, -0.013, 15.192], [-3.742, 1.064, 15.092], [-7.718, 2.274, 15.241], [-3.38, 3.994, 15.498], [-6.868, 4.943, 15.489], [-2.517, 6.59, 15.118], [-4.727, 5.797, 13.807], [-6.611, -2.362, 13.757], [-9.101, 4.212, 13.668], [-2.217, -0.778, 13.77], [-5.982, 0.392, 13.738], [-1.508, 1.908, 13.839], [-5.361, 3.115, 13.71], [-0.993, 4.581, 13.871], [-3.114, 3.853, 12.405], [-6.896, 5.009, 12.405], [-7.564, 2.312, 12.405], [-2.447, 6.55, 12.405], [-4.449, -1.541, 12.405], [0.0, 0.0, 12.405], [-3.782, 1.156, 12.405], [-8.231, -0.385, 12.405], [-1.557, 1.927, 11.036], [-5.339, 3.082, 11.036], [-6.006, 0.385, 11.036], [-0.89, 4.624, 11.036], [-4.672, 5.78, 11.036], [-9.121, 4.238, 11.036], [-2.225, -0.771, 11.036], [-6.674, -2.312, 11.036], [0.0, 0.0, 9.689], [-3.782, 1.156, 9.689], [-4.449, -1.541, 9.689], [-8.231, -0.385, 9.689], [-3.114, 3.853, 9.689], [-7.564, 2.312, 9.689], [-2.447, 6.55, 9.689], [-6.896, 5.009, 9.689], [-9.121, 4.238, 8.264], [-2.225, -0.771, 8.264], [-4.672, 5.78, 8.264], [-6.674, -2.312, 8.264], [-1.557, 1.927, 8.264], [-6.006, 0.385, 8.264], [-0.89, 4.624, 8.264], [-5.339, 3.082, 8.264], [-7.564, 2.312, 7.042], [-2.447, 6.55, 7.042], [-3.114, 3.853, 7.042], [-6.896, 5.009, 7.042], [0.0, 0.0, 7.042], [-4.449, -1.541, 7.042], [-8.231, -0.385, 7.042], [-3.782, 1.156, 7.042]]}}], "notes_on_the_results": {"notes": ["in the first cell, the atoms of the sheet's lowest plane lie from 0.73 to 2.37 Å over the contact's top plane, and the barriers are means over places that differ by up to 0.19 eV", "in the second cell, the atoms of the sheet's lowest plane lie from 0.78 to 2.34 Å over the contact's top plane, and the barriers are means over places that differ by up to 0.21 eV", "a bond in the sheet has changed by over 10%, so the barriers only say where the free sheet's edges would lie"]}, "run_times": ["starting structure from the learned potential PET-MAD, 2 runs (64 to 72 atoms): 115 to 128 s each on 16 vCPUs (AMD EPYC).", "r²SCAN+rVV10 relaxation in our DFT code, 2 runs (64 to 72 atoms): 562 to 928 s each on 16 vCPUs (AMD EPYC).", "r²SCAN+rVV10 single point in our DFT code (64 atoms): 182 s on 16 vCPUs (AMD EPYC).", "r²SCAN+rVV10 single points on the whole and its two parts in our DFT code, 2 runs (64 to 72 atoms): 168 to 293 s each on 16 vCPUs (AMD EPYC, Intel Xeon).", "r²SCAN+rVV10 single point in our DFT code (72 atoms): 130 s on 60 vCPUs (AMD EPYC).", "single point in r²SCAN+rVV10, in our DFT code, 2 runs (48 to 56 atoms): 72 to 132 s each on 16 vCPUs (AMD EPYC, Intel Xeon)."]}